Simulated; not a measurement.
{"formula": "K3VF6", "space_group": "C2/m", "property": "Bader charges", "method": {"name": "r²SCAN+U (U = 1 eV on V), with Bader's analysis of the density", "program": "our DFT code", "known_error": "In our tests on over 100 crystals, our DFT code's and VASP's mean charges of an element differed by 0.01 e in the median, and by about 0.3 e at most, in perchlorates, where our DFT code's match a calculation with all the electrons."}, "notes": ["A Bader charge is not an oxidation state: in a salt it's usually smaller, and in an alloy it also counts how the atoms share the space.", "Our own script averages the atoms' charges, and gives any maximum of the density on a bond between two like atoms of a non-metal or metalloid to those atoms.", "The remaining notes are on the crystal's structure and ground state.", "In our tests on five chlorides and bromides, the gap in r²SCAN with a U was up to 1.5 eV too narrow. We have tested no fluoride, whose gap may be several eV too narrow.", "r²SCAN+U can choose the wrong magnetic order, or give one to a crystal that really has none.", "With a U, an order of the d orbitals can distort a crystal far more than it really does."], "caution": "The crystal's structure or ground state is in some doubt; see the notes after the results.", "structure": {"cell": {"a": 10.429, "b": 6.074, "c": 6.266, "beta": 123.52}, "sites": [["K", "2a", 0, 0, 0], ["K", "4i", 0.241, 0, 0.7279], ["V", "2d", 0, 0.5, 0.5], ["F", "4i", 0.2918, 0, 0.1943], ["F", "8j", 0.0577, 0.2744, 0.347]], "relaxed_in": "r²SCAN+U (U = 1 eV on V)", "starting_structure": "a calculated one from the Materials Cloud three-dimensional crystals database, as copied in the data set Massive Atomic Diversity"}, "values": {"mean_charges_e": {"K": 0.9, "V": 2.11, "F": -0.8}, "mean_basin_volumes_Å3": {"K": 19.7, "V": 7.7, "F": 16.4}}, "ground_state": {"method": "r²SCAN+U", "program": "our DFT code", "energy_above_hull_meV_per_atom": 5, "magnetic_order": "ferromagnetic", "kind_of_order_is_decided_in_this_method": false}, "notes_on_the_results": {"notes": ["The remaining notes are on the crystal's structure and ground state.", "The crystal's relaxation moved far from the starting structure.", "The crystal's relaxation began in space group Fm-3m with 10 atoms in the primitive cell, and didn't keep that symmetry.", "The crystal lies 5 meV per atom above another structure of this formula, one built by analogy in space group P2_1/c.", "The magnetic order is undecided, since the lowest states are too close to rank with confidence."]}, "run_times": {"this_property": ["Our DFT code, r²SCAN+U single point with Bader charges (10 atoms, 6×6×6 k-mesh, spin-polarised): 17 s on 16 vCPUs (AMD EPYC)."]}}